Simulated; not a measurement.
{"formula": "ScCuZn", "space_group": "Amm2", "property": "optical response and colour of a metal", "method": {"name": "r²SCAN", "program": "dft", "known_error": "In our tests on 21 metals, its reflectance near 633 nm missed the measured one by 4 percentage points in the median, but by 19 to 28 in copper, TiN and AuAl₂, and in an earlier test by 38 in VN."}, "notes": ["The spectrum is that of independent particles, without local fields or spin–orbit coupling. The free electrons' damping isn't calculated, but taken as 0.1 eV. The transitions between bands are smeared by 0.1 eV, and their lifetimes, which would smooth peaks and dips, are left out.", "A reflectance is a flat surface's at normal incidence, and the colour is that of its mirror reflection in daylight. They and ε are means over polarisations. The film is free-standing and has that mean ε, and the sunlight is AM1.5G. The sphere is far smaller than the wavelength, and a value for a range is a mean over photon energy. The dip is the lowest clear local minimum from 390 to 750 nm, and its place is only rough.", "r²SCAN puts the filled d bands of Cu too high, so any transitions from them begin too low, in a true metal by some tenths of an eV.", "The lowest plasmon is taken as the first energy at which ε₁ rises through zero with an ε₂ under 2, or under 5 if that zero is sharp. The strongest peak of energy loss can lie far higher. Over 8 eV ε₁ often grazes zero, so the plasmon can be many eV wide, and another zero could have counted. Its energy hasn't been tested against measurement."], "values": {"unscreened_plasma_energy_of_free_electrons_eV": 3.48, "least_unscreened_plasma_energy_over_polarisations_eV": 2.44, "polarisation_of_plasmon_and_onset": "along c", "lowest_plasmon_eV": 13.03, "interband_onset_eV": null, "reflectance_percent": {"450 nm": 46, "550 nm": 57, "633 nm": 62, "650 nm": 63}, "permittivity_at_633_nm": {"ε1": -7.7, "ε2": 14}, "dip_in_reflectance": {"wavelength_nm": 410, "reflectance_percent": 39}, "interband_ε2": {"0.5 eV": 89, "0.75 eV": 60, "1 eV": 42, "1.25 eV": 30, "1.5 eV": 24, "2 eV": 13, "3 eV": 8.8, "5 eV": 8.6}, "plasmonic_quality_−ε1/ε2_at_633_nm": 0.56, "colour_CIELAB": {"L*": 80, "a*": 0, "b*": 11, "C*": 11}, "sunlight_absorbed_by_an_opaque_piece_percent": 37, "daylight_through_a_10_nm_film_percent": 34, "width_of_hyperbolic_range_eV": 0.0, "absorption_of_a_small_sphere_in_water_um2_per_um3": {"400 to 700 nm": 24, "700 to 1350 nm": 4.7}, "mean_interband_ε2_from_800_to_2500_nm": 45}, "structure": {"cell": {"a": 8.269, "b": 5.116, "c": 8.825}, "sites": [["Sc", "4c", 0.186, 0, 0], ["Sc", "4c", 0.2992, 0, 0.3317], ["Cu", "4c", 0.2507, 0, 0.6675], ["Cu", "4d", 0, 0.2498, 0.2545], ["Zn", "2a", 0, 0, 0.5051], ["Zn", "2b", 0.5, 0, 0.8344], ["Zn", "4e", 0.5, 0.2483, 0.0821]], "relaxed_in": "r²SCAN", "starting_structure": "a calculated one from the Materials Project"}, "ground_state": {"method": "r²SCAN", "program": "dft", "energy_above_hull_meV_per_atom": 12, "magnetic_order": "none"}, "notes_on_the_results": {"notes": ["The free electrons' plasma energy is 3.48 eV (2.4 along a, 3.8 along b and 4.0 along c). The plasmon is given for light polarised along c, where the crystal conducts best. That polarisation's ε₁ first rises through zero at 2.89 eV, but with an ε₂ of 7.5 that is too damped to count as a plasmon. The lowest zero that is sharp, or has little loss, is the plasmon at 13.03 eV.", "Up to 8 eV, the mean ε₂ of the transitions between bands has a local peak of 10 at 5.3 eV. For light polarised along c, the ε₂ of the transitions between bands is already over 1 at 0.3 eV, the lowest energy that is looked at, so no onset is given. A clear window, in which it stays under 1 just above the plasmon, is looked for only where the plasmon lies under 5 eV.", "At 633 nm, by axis, ε is −2.4 + 14i along a, −10 + 14i along b and −10 + 13i along c. Depending on the polarisation, it reflects 52% along a, 66% along b and 67% along c, a contrast of 15 points.", "Between 0.5 and 5 eV, a small sphere of it in water absorbs with its most prominent peak at 4.56 eV, where its cross-section for each volume is 57 μm² per μm³ and ε is 0.29 + 5.7i for the polarisation that absorbs most. The sphere's plasmon needs ε₁ near −3.5 and a small ε₂.", "From 2.90 eV to 3.59 eV, ε₁ is negative for one polarisation and positive for another, and that is the widest of several such stretches. But to count as hyperbolic it has to be larger in size than ε₂ in both, and no such range is 0.05 eV wide. Within that stretch it comes nearest at 3.42 eV, where ε is −1.2 + 11i along a, 0.14 + 9.6i along b and 0.98 + 9.7i along c.", "The remaining notes are on the crystal's structure and ground state.", "The crystal lies 12 meV per atom above another structure of this formula, one from OQMD in space group P-62m."]}, "run_times": {"this_property": ["r²SCAN single point with independent-particle optics (12 atoms, 336 k-points, 168-point k-mesh for the optics, 163 bands, k·p interpolation between the k-points): 2.8 min on 4 vCPUs (AMD EPYC)."]}}